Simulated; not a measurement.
{"formula": "FeF4", "space_group": "P2_1/c", "property": "magnetocrystalline anisotropy and orbital moments", "method": {"name": "r²SCAN with spin–orbit coupling, in the projected form, by second variation, without the spins' canting", "program": "dft", "known_error": "Our tests hardly cover such a crystal, and so don't give its error. r²SCAN has no unique form for spins that can tilt. On 60 random magnets with small cells, in the DFT code but with older PAW data and coarser k-meshes, the spin–orbit part in its multicollinear form, which we trust less, differed from the projected form's by a median of 21%, and had the other sign for 6."}, "notes": ["In the calculated order, spins are opposed in all of the Fe–Fe pairs at 3.59 Å and in none at 4.84 Å. The real crystal's pattern can be another.", "The anisotropy is for 0 K, and includes the dipolar energy. We haven't tested the orbital moments against measurements.", "An element's sites are numbered as they come in the structure.", "The remaining notes are on the crystal's structure and ground state.", "In our tests on five chlorides and bromides, the gap in r²SCAN with a U was up to 1.5 eV too narrow. We have tested no fluoride, whose gap may be several eV too narrow.", "r²SCAN+U+rVV10 can choose the wrong magnetic order, or give one to a crystal that really has none."], "caution": "Some of these results are doubtful; see the notes after them.", "structure": {"cell": {"a": 5.21, "b": 4.844, "c": 5.301, "beta": 117.88}, "sites": [["Fe", "2a", 0, 0, 0], ["F", "4e", 0.125, 0.1912, 0.3479], ["F", "4e", 0.3374, 0.644, 0.6275]], "relaxed_in": "r²SCAN+U+rVV10 (U = 2.5 eV on Fe)", "starting_structure": "a calculated one from the Open Quantum Materials Database"}, "values": {"anisotropy_constant_MJ_per_m3": 0.14, "anisotropy_energy_meV_per_magnetic_atom": 0.053, "easy_axis": "[0.05 0 1]", "hard_axis": "[1 0 0.42]", "direction_is_clear_of_the_known_error": null, "orbital_moments_μB": {"spins along [0.05 0 1]": {"Fe": 0.002, "F2": 0.004}, "spins along b": {"Fe": 0.003, "F2": 0.003}}}, "ground_state": {"method": "r²SCAN+U+rVV10", "program": "dft", "energy_above_hull_meV_per_atom": 27, "magnetic_order": "antiferromagnetic"}, "notes_on_the_results": {"notes": ["These values may be far off, even in sign, since it is an insulator whose Fe has 4 of one spin's d orbitals, and none of the other's, over 80% full.", "Spin–orbit coupling is added to the collinear state by second variation. In r²SCAN the spin moments within atomic spheres are Fe ±3.01, F2 ±0.11 μB. This calculation leaves out the U, so its moments and gap differ from the ground state's. Without spin–orbit coupling, and on a rough k-mesh, the gap is about 1.5 eV.", "The easiest direction comes out as [0.05 0 1]. Spins along b cost 0.053 meV per magnetic atom more, and along [1 0 0.42], the hardest, 0.788. The barrier between the first two is K = 0.144 MJ/m³. In our tests on insulators semilocal functionals have missed by as much as this K, so which direction is easiest is in some doubt.", "In meV per magnetic atom, the energy along b less that along [0.05 0 1] is made of +0.075 from spin–orbit coupling in second variation and −0.022 from the dipolar fields between the atoms (without a sample's shape). Half the change in each element's spin–orbit energy is Fe +0.079, F −0.004. That splits what two elements cause together equally between them, and would add up to the first part if second order were exact.", "Orbital moments are means over a site's atoms, projected on orthogonalised (Löwdin) atomic orbitals, in second variation, and positive where parallel to the atom's spin.", "The dipolar part is summed over the spin density of the run without spin–orbit coupling. It leaves out each atom's field on itself, taking an atom to be all the points that lie nearest to it. With touching spheres as the atoms, it would be −0.021 meV per magnetic atom, in place of −0.022.", "In its projected form, r²SCAN sees the spin density only along the direction that is being tested, so a tilt of the spins away from that direction has no exchange field. Symmetry lets the spins cant when they lie along some of these directions. The projected form leaves out the energy of that canting, which can exceed the whole anisotropy, and reverse its sign. Second variation in the multicollinear form, which includes canting but can also give an ion a false anisotropy, above all one of spin ½, would make the whole energy along b less that along [0.05 0 1] +0.121 meV per magnetic atom, in place of +0.053.", "The finest k-mesh has 384 points, with a smearing of 0.05 eV. The directions are compared by their free energies at that smearing. The PAW data and the cutoff, of 627 eV, are the defaults of the DFT code."]}, "run_times": {"this_property": ["r²SCAN single point (20 atoms, 48 k-points, spin-polarised): 30 s on 4 vCPUs (Intel Xeon).", "NumPy and SciPy, dipolar sum over the spin density: 30 s on 4 vCPUs (Intel Xeon).", "r²SCAN single point with force-theorem magnetic anisotropy, continued from the converged state, 3 runs (20 atoms, 48 k-points, spin-polarised): from 2.0 min to 8.3 min (384-point k-mesh for the non-self-consistent bands) on 4 vCPUs (Intel Xeon), summing to 19 min.", "Together these used 78 vCPU-minutes."]}}